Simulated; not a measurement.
{"formula": "Cr5Mn4", "space_group": "I4/mmm", "property": "magnetic ground state among collinear orders", "method": {"name": "r²SCAN", "program": "dft", "known_error": "On metals of V to Ni other than oxides and halides in our tests, it told rightly whether a magnet has a net moment or is an antiferromagnet in 82 of 96, made strong magnets' net moments 14% too large on average, and gave moments to 13 of 22 that have no magnetic order. Its competing phases and elements may have used any of our builds. Put on one zero, their energies agreed within 0.13 meV per atom in nine of ten, but about one magnetic run in fifty ended in another state."}, "notes": ["The moments are spins alone, and a site's is that within a sphere whose radius is about 0.4 of its atom's shortest bond.", "A label such as Cr1 counts that element's sites, in the structure's order.", "r²SCAN puts the magnetic metals Cr, Fe and Co too low in energy beside many of their compounds, so one that has been made can seem unstable, most of all where that element is among its competing phases.", "Plain r²SCAN's moments in the antiferromagnetic metals that we tested were about right where the measured ones are large, but 1 to 2 μB too high where those are about 2 μB or less. Plain r²SCAN also gives moments, small or large, to many metals that have no magnetic order.", "r²SCAN's large moments on Cr or Mn made several metals' volumes over 5% too large in our tests."], "caution": "Some of these results are doubtful; see the notes after them.", "structure": {"cell": {"a": 9.209, "c": 2.983}, "sites": [["Cr", "2a", 0, 0, 0], ["Cr", "8h", 0.3339, 0.3339, 0], ["Mn", "8i", 0.3292, 0, 0]], "relaxed_in": "r²SCAN", "starting_structure": "a calculated one from the Alexandria database"}, "values": {"magnetic_order": "antiferromagnetic", "kind_of_order_is_decided_in_this_method": true, "net_moment_μB_per_formula_unit": 0.0, "site_moments_μB": {"Cr1": [2.95, -2.95], "Cr2": [2.91, -2.91], "Mn": [3.66, -3.66]}, "list_of_orders": [{"order": "the ground state's order (spins opposed in all of the Cr1–Cr2 pairs at 2.56 Å, all of the Cr2–Mn pairs at 2.60 Å, all of the Mn–Mn pairs at 2.73 Å and none of the Cr1–Mn pairs at 2.98 Å)", "energy_meV_per_magnetic_atom": -97}, {"order": "spins opposed in all of the Cr1–Cr2 pairs at 2.56 Å, all of the Cr2–Mn pairs at 2.60 Å, half of the Mn–Mn pairs at 2.73 Å and none of the Cr1–Mn pairs at 2.98 Å", "energy_meV_per_magnetic_atom": -57}, {"order": "spins opposed in all of the Cr1–Cr2 pairs at 2.56 Å, all of the Cr2–Mn pairs at 2.60 Å, none of the Mn–Mn pairs at 2.73 Å and none of the Cr1–Mn pairs at 2.98 Å", "energy_meV_per_magnetic_atom": 0}]}, "ground_state": {"method": "r²SCAN", "program": "dft", "energy_above_hull_meV_per_atom": 41}, "notes_on_the_results": {"notes": ["By their coarse meshes of k-points, the list's energies can be several meV off.", "Spins are opposed in all of the Cr2–Mn pairs at 2.61 Å and in all of the Cr1–Cr2 pairs at 2.63 Å. The spins form alternating (100) layers, 1.6 Å apart.", "This is the lowest state found from 59 collinear starts. The list's distances and energies, per Cr or Mn atom, are from rougher runs with fewer k-points, on the structure relaxed from parallel spins. With the two compared states relaxed and with the full k-points, this state lies 122 meV per Cr or Mn atom below the state that parallel spins led to. Some spins of a parallel start turned over by themselves, so there is no relaxed parallel state to compare with. The list leaves out further states, from +99 up."]}}